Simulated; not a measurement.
{"film": "amorphous In–Ga–Zn oxide (In:Ga:Zn = 1:2:1)", "defect": "two H in an oxygen vacancy", "method": "Plane-wave PAW DFT in VASP 6.6.1, with the potentials In_d, Ga_d_GW, Zn, O and H, at 450 eV, in a periodic amorphous cell of about 72 metal atoms, made self-consistent at the one k-point (¼, ¼, ¼). Each run begins with a rough one in PBEsol, which in a charged cell gives a BRMIX warning, as it starts from neutral atoms. Every run is a single point at a structure that r²SCAN relaxed in our DFT code, in a cell that a learned potential had quenched. A defect's structure is a minimum from a search about one site. It needn't be the lowest there, nor its charge the stable one. The cell has one defect for about 100 O, and a uniform background cancels any charge. Its O are matched to the perfect film's by the least movement, which also names any vacant site, and a distance from the defect is from the nearest of that site and its H. r²SCAN and LAK are meta-GGAs, and HSE06 is a screened hybrid. A shift is a core electron's binding energy, as XPS sees it, less its element's mean in the perfect cell. An initial-state shift has no hole, and is that of the depth of r²SCAN's 1s level, for the metals too. A shift with the hole comes from the cost in total energy of taking an electron from one atom's O 1s, In 3d, Ga 2p or Zn 2p shell and out of the cell, while the valence electrons relax, without spin, and the atoms and the other core electrons are held. That cost less the 1s level's depth is set against its mean over eight O, or two atoms of that metal, drawn at random from the perfect cell, and the difference is added to the initial-state shift. A defect's cell is aligned with the perfect one on the levels of the half of the atoms that lie furthest from the defect. The atoms described are any hydroxyl's O, the nearest metal to any H on metal and, where electrons are trapped, the nearby metal or pair of metals whose spheres gain most s electrons in r²SCAN. Beside an H, those must also match the metals that hold the electrons in our DFT code. If that leaves no O or no metal, the most changed one is added, which is that within 4 Å whose 1s level the defect moves most, up or down. In, Ga and Zn count as bonded to O within 2.65, 2.35 and 2.5 Å, and to H within 2.45, 2.2 and 2.25, and H to O within 1.3.", "film's_making": "The film is modelled by 8 cubic, periodic and stoichiometric cells of 171 atoms, with no surface and no hydrogen of their own. A learned potential cooled each from a melt, at 10 K/ps from 1,900 to 700 K, at no pressure. r²SCAN relaxed the cells to zero pressure, though a cube keeps a shear stress of about 1 GPa, and aged them: it put a vacancy (neutral, and +2) or a proton at each O, or a hydride beside each metal atom, relaxed, undid that and relaxed again, and kept any form that was over 0.04 eV lower with no O–O or metal–metal bond. A wider search can still find lower ones. A sputtered or ALD film isn't made so, and its structure may differ.", "known_errors": "An initial-state shift can have the wrong sign beside a defect: in our first 450 or so defects, r²SCAN's hole added 0.4 to 1.0 eV at a hydroxyl, and took 0.3 to 1.0 eV from a metal with trapped electrons, 0.2 ± 0.1 from a hydride's metal and 0.1 ± 0.2 from an O beside a vacancy. Beside a charged defect that was alone, with no free carriers, the shifts would be roughly 0.2 eV higher for each positive charge and lower for each negative one, which can be 100% of them, and that isn't added. The few drawn atoms leave the zero of the shifts with a hole unsure by about 0.04 eV, or 8% of a shift of 0.5 eV. In five defects' cells, a cutoff of 600 eV or four k-points moved r²SCAN's shifts by at most 0.01 eV, or 2% of their mean size. Between gases, such shifts were within about 5% of those of PySCF with all electrons, though each metal had only two or three gases. No larger cell was tried, and no second code has repeated a film.", "lab_check": "Against hydroxyls' measured O 1s shifts in eight crystalline hydroxides and oxyhydroxides, r²SCAN's were 14% (0.16 eV) off on average, mostly too small, which passes our bar of 25%. LAK's and HSE06's were 12% off. In amorphous InGaZnO₄, ZnGa₂O₄ and ZnAl₂O₄, seven separations of O 1s from a metal's line, less the same in that metal's own oxide, were 92% (0.23 eV) off in r²SCAN, which misses that bar, though the sources themselves scatter by 0.1 to 0.3 eV. The shifts of metal–metal bonds in GaSe and InSe had the right sign and were 33% too small, but are too few for a test. No shift at a vacancy or a hydride was checked.", "series": "XPS shifts: pairs of H in oxygen vacancies in amorphous In–Ga–Zn oxide (In:Ga:Zn = 1:2:1)", "cell": {"name": "cell 3, site 150", "atoms_with_no_defect": "In18 Ga36 Zn18 O99", "side_Å": 12.83, "film's_density_g/cm³": 5.66}, "charge": "0", "hydrogen_is": "two H on metals", "metals_about_the_vacant_site_in_the_perfect_film": "InGa2Zn", "atoms_within_4_Å_of_the_defect_or_described_below,_by_their_numbers_in_this_cell,_xyz_in_Å": "the vacant site: 0.08 0.32 -0.22; H 170: 0.00 0.00 0.00; H 171: 2.14 1.25 0.06; Ga 53: -1.27 -0.85 0.66; In 17: 0.78 2.13 0.80; Zn 71: 1.53 -0.74 -0.89; Zn 66: 2.58 2.13 -1.70; O 120: -0.80 2.39 -0.80; O 91: 2.93 0.23 -1.87; O 150: 1.61 3.58 -0.81; O 152: -1.19 -2.18 -0.67; O 148: 1.81 -1.71 0.73; O 95: 1.27 0.62 2.51; O 158: -2.64 0.40 0.54; O 100: -0.72 -1.43 2.33; Ga 21: 1.12 -1.20 2.42; Ga 19: -0.58 1.89 -2.63; O 132: 2.14 3.20 2.29; O 136: -1.53 0.27 -2.85; O 166: 1.04 -1.52 -2.61; Zn 70: -2.47 2.33 0.35; O 98: -0.96 2.77 1.88; In 9: -0.98 -1.87 -2.73; Ga 23: 2.18 1.81 3.49; O 147: 1.14 1.88 -3.22; O 119: 5.07 1.55 2.05; Zn 60: 2.58 4.81 0.27; O 117: 4.38 4.05 -0.23; Ga 28: 5.35 2.97 0.86; Zn 65: 4.58 -0.66 -2.12; O 153: 5.93 1.55 -0.25; Ga 26: 5.68 0.03 1.03; O 159: 3.84 3.02 -2.97; O 88: -3.12 -2.12 1.03; O 143: 4.52 -1.07 2.19; Zn 63: 1.90 0.15 -3.72", "about_this_form": ["The film doesn't go back once this defect is undone, so its changes include a lasting rearrangement."], "atoms": [{"line": "O 1s of atom 150", "is": "the most changed O within 4 Å", "neighbours_(and_how_many_O_each_metal_has)": "Zn at 1.90 Å (5 O), Zn at 1.96 Å (4 O), In at 2.11 Å (6 O), In at 2.33 Å (5 O)", "from_the_defect_Å": 2.55, "in_the_perfect_film": "Zn at 1.99 Å (4 O), Zn at 1.99 Å (5 O), In at 2.12 Å (5 O), In at 2.23 Å (6 O)", "moved_from_there_Å": 0.42, "initial-state_shift_in_r²SCAN_eV": -0.56, "of_which_the_change_from_the_perfect_film_eV": -0.59, "shift_with_the_hole_eV": {"r²SCAN": -0.78, "LAK": -0.83, "HSE06": -0.84}}, {"line": "Ga 2p of atom 53", "is": "the nearest metal to an H on metal", "neighbours": "O at 1.85, 1.86, 1.88 and 2.28 Å; H at 1.66 Å; nearest metal Ga at 2.87 Å", "from_the_defect_Å": 1.66, "in_the_perfect_film": "O at 1.84, 1.86, 1.88, 1.98 and 2.22 Å; nearest metal Ga at 2.86 Å", "moved_from_there_Å": 0.08, "initial-state_shift_in_r²SCAN_eV": -0.04, "of_which_the_change_from_the_perfect_film_eV": 0.04, "shift_with_the_hole_eV": {"r²SCAN": -0.23, "LAK": -0.21, "HSE06": -0.25}}, {"line": "In 3d of atom 17", "is": "the nearest metal to an H on metal", "neighbours": "O at 2.14, 2.27, 2.28, 2.33 and 2.33 Å; H at 1.79 and 2.40 Å; nearest metal Ga at 3.05 Å", "from_the_defect_Å": 1.79, "in_the_perfect_film": "O at 2.08, 2.12, 2.16, 2.19 and 2.27 Å; nearest metal Ga at 2.99 Å", "moved_from_there_Å": 0.18, "initial-state_shift_in_r²SCAN_eV": 0.07, "of_which_the_change_from_the_perfect_film_eV": -0.22, "shift_with_the_hole_eV": {"r²SCAN": -0.15, "LAK": -0.12, "HSE06": -0.2}}], "other_atoms_within_4_Å": {"columns": "the atom (and its neighbours), its distance from the defect in Å, its initial-state shift in r²SCAN, and the change in that from the perfect film, in eV", "rows": ["Zn 71 (3 O and 1 H, was 4 O) 1.92 0.30 0.72", "Zn 66 (4 O and 1 H, was 4 O) 2.02 -0.30 0.13", "O 120 (In2GaZn, was InGaZn) 2.32 -0.27 0.29", "O 91 (Zn4, was Zn3) 2.32 -0.61 0.11", "O 152 (InGa2) 2.57 -0.17 -0.04", "O 148 (InGaZn) 2.60 -0.12 0.18", "O 95 (InGa2) 2.68 -0.30 -0.49", "O 158 (Ga2Zn) 2.73 0.07 -0.02", "O 100 (InGa2) 2.83 -0.14 0.00", "Ga 21 (4 O) 2.92 -0.30 -0.11", "Ga 19 (4 O) 2.95 -0.09 0.11", "O 132 (InGa2) 2.96 -0.01 -0.17", "O 136 (InGa2) 3.08 0.45 0.12", "O 166 (InGaZn2) 3.17 -0.40 -0.12", "Zn 70 (4 O, was 5 O) 3.29 0.03 0.15", "O 98 (InGaZn2) 3.39 -0.05 -0.05", "In 9 (5 O) 3.45 -0.04 0.02", "Ga 23 (4 O) 3.48 -0.05 -0.23", "O 147 (GaZn2) 3.48 -0.44 -0.08", "O 119 (Ga3) 3.55 0.27 -0.06", "Zn 60 (5 O) 3.59 -0.34 -0.18", "O 117 (InGaZn) 3.60 -0.25 -0.07", "Ga 28 (4 O) 3.73 0.20 0.00", "Zn 65 (4 O) 3.78 -0.09 -0.10", "O 153 (Ga3) 3.81 0.23 0.04", "Ga 26 (5 O) 3.86 0.27 -0.04", "O 159 (In2Zn2) 3.90 -0.12 -0.18", "O 88 (InGa3) 3.91 -0.24 0.07", "O 143 (InGa2) 3.94 -0.01 0.01", "Zn 63 (5 O, was 4 O) 3.95 -0.35 -0.77"]}, "initial-state_shifts_in_r²SCAN_of_the_cell's_98_O": {"mean_change_from_the_perfect_film_of_the_19_within_4_Å_eV": -0.06, "greatest_eV": {"here": 0.84, "at_the_same_sites_in_the_perfect_film": 0.86}, "number_over_+0.8_eV": {"here": 1, "at_the_same_sites_in_the_perfect_film": 1}}, "mean_seconds_for_one_hole_on_16_vCPUs,_with_the_last_two_starting_from_r²SCAN's_orbitals": {"the start in PBEsol": 313, "r²SCAN": 529, "LAK": 581, "HSE06": 3141}, "run_times": ["r²SCAN ground state, with core levels and field gradients, in VASP, 2 runs (171 to 172 atoms): 726 to 829 s each on 16 vCPUs (AMD EPYC, Intel Xeon).", "single points with a core hole in r²SCAN, then LAK, then HSE06, in VASP, 3 runs (172 atoms): 4,026 to 5,037 s each on 16 vCPUs (AMD EPYC).", "LAK ground state, with core levels and field gradients, in VASP (172 atoms): 956 s on 16 vCPUs (AMD EPYC).", "HSE06 ground state, with core levels and field gradients, in VASP (172 atoms): 3,796 s on 16 vCPUs (AMD EPYC)."]}